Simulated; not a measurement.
{"formula": "BaHf15O31", "space_group": "P1", "property": "electric field gradients and quadrupole couplings", "method": {"name": "r²SCAN", "program": "dft", "known_error": "In our tests on 74 crystals, 83 quadrupole couplings of various elements lay typically 10% from the measured ones, and within 25% four times in five, though small ones can be far off."}, "notes": ["The gradients are for atoms at rest. Vzz is the tensor's principal value of largest size. A coupling is the size of eQVzz/h, for the isotope's tabulated quadrupole moment Q (Stone, IAEA, INDC(NDS)-0833, 2021). A site's number counts its element's sites in the structure's order.", "Spin–orbit coupling is left out, which can move the gradients at and beside Hf. In our tests it moved some heavy elements' by next to nothing, and Bi's in Bi₂Se₃ by over half.", "The remaining notes are on the crystal's structure and ground state.", "The gap in r²SCAN is typically 20 to 30% too narrow, by our tests."], "caution": "Some of these results are doubtful; see the notes after them.", "values": {"sites": {"Ba": {"Vzz_1e21_V_per_m2": 32.1, "asymmetry": 0.77, "isotope": "137Ba", "quadrupole_coupling_size_MHz": 183, "highest_NQR_line_MHz": 100}, "Hf1": {"Vzz_1e21_V_per_m2": 14.1, "asymmetry": 0.98, "isotope": "177Hf", "quadrupole_coupling_size_MHz": 1152, "highest_NQR_line_MHz": 221}, "Hf2": {"Vzz_1e21_V_per_m2": 43.4, "asymmetry": 0.12, "isotope": "177Hf", "quadrupole_coupling_size_MHz": 3540, "highest_NQR_line_MHz": 757}, "Hf3": {"Vzz_1e21_V_per_m2": 19.3, "asymmetry": 0.52, "isotope": "177Hf", "quadrupole_coupling_size_MHz": 1574, "highest_NQR_line_MHz": 328}, "Hf4": {"Vzz_1e21_V_per_m2": 17.5, "asymmetry": 0.57, "isotope": "177Hf", "quadrupole_coupling_size_MHz": 1429, "highest_NQR_line_MHz": 296}, "Hf5": {"Vzz_1e21_V_per_m2": -16.5, "asymmetry": 0.64, "isotope": "177Hf", "quadrupole_coupling_size_MHz": 1346, "highest_NQR_line_MHz": 276}, "Hf6": {"Vzz_1e21_V_per_m2": 22.2, "asymmetry": 0.19, "isotope": "177Hf", "quadrupole_coupling_size_MHz": 1809, "highest_NQR_line_MHz": 386}, "Hf7": {"Vzz_1e21_V_per_m2": -19.0, "asymmetry": 0.88, "isotope": "177Hf", "quadrupole_coupling_size_MHz": 1546, "highest_NQR_line_MHz": 304}, "Hf8": {"Vzz_1e21_V_per_m2": -9.97, "asymmetry": 0.85, "isotope": "177Hf", "quadrupole_coupling_size_MHz": 812, "highest_NQR_line_MHz": 161}, "Hf9": {"Vzz_1e21_V_per_m2": 31.0, "asymmetry": 0.79, "isotope": "177Hf", "quadrupole_coupling_size_MHz": 2526, "highest_NQR_line_MHz": 506}, "Hf10": {"Vzz_1e21_V_per_m2": -8.19, "asymmetry": 0.55, "isotope": "177Hf", "quadrupole_coupling_size_MHz": 667, "highest_NQR_line_MHz": 138}, "Hf11": {"Vzz_1e21_V_per_m2": 14.0, "asymmetry": 0.8, "isotope": "177Hf", "quadrupole_coupling_size_MHz": 1138, "highest_NQR_line_MHz": 227}, "Hf12": {"Vzz_1e21_V_per_m2": -14.9, "asymmetry": 0.45, "isotope": "177Hf", "quadrupole_coupling_size_MHz": 1213, "highest_NQR_line_MHz": 254}, "Hf13": {"Vzz_1e21_V_per_m2": 16.2, "asymmetry": 0.12, "isotope": "177Hf", "quadrupole_coupling_size_MHz": 1318, "highest_NQR_line_MHz": 282}, "Hf14": {"Vzz_1e21_V_per_m2": -10.5, "asymmetry": 0.78, "isotope": "177Hf", "quadrupole_coupling_size_MHz": 857, "highest_NQR_line_MHz": 172}, "Hf15": {"Vzz_1e21_V_per_m2": -8.78, "asymmetry": 0.82, "isotope": "177Hf", "quadrupole_coupling_size_MHz": 715, "highest_NQR_line_MHz": 142}, "O1": {"Vzz_1e21_V_per_m2": -1.02, "asymmetry": 0.76, "Vzz_axis": "at 41° to its shortest bond (to Hf)", "isotope": "17O", "quadrupole_coupling_size_MHz": 0.633, "highest_NQR_line_MHz": 0.174}, "O2": {"Vzz_1e21_V_per_m2": -1.54, "asymmetry": 0.36, "Vzz_axis": "at 76° to its shortest bond (to Hf)", "isotope": "17O", "quadrupole_coupling_size_MHz": 0.952, "highest_NQR_line_MHz": 0.279}, "O3": {"Vzz_1e21_V_per_m2": -0.9, "asymmetry": 0.14, "Vzz_axis": "at 62° to its shortest bond (to Hf)", "isotope": "17O", "quadrupole_coupling_size_MHz": 0.556, "highest_NQR_line_MHz": 0.166}, "O4": {"Vzz_1e21_V_per_m2": -2.71, "asymmetry": 0.83, "Vzz_axis": "at 62° to its shortest bond (to Hf)", "isotope": "17O", "quadrupole_coupling_size_MHz": 1.68, "highest_NQR_line_MHz": 0.456}, "O5": {"Vzz_1e21_V_per_m2": 2.29, "asymmetry": 0.78, "Vzz_axis": "at 43° to its shortest bond (to Hf)", "isotope": "17O", "quadrupole_coupling_size_MHz": 1.42, "highest_NQR_line_MHz": 0.389}, "O6": {"Vzz_1e21_V_per_m2": -0.95, "asymmetry": 0.3, "Vzz_axis": "at 64° to its shortest bond (to Hf)", "isotope": "17O", "quadrupole_coupling_size_MHz": 0.587, "highest_NQR_line_MHz": 0.173}, "O7": {"Vzz_1e21_V_per_m2": -2.58, "asymmetry": 0.71, "Vzz_axis": "at 51° to its shortest bond (to Hf)", "isotope": "17O", "quadrupole_coupling_size_MHz": 1.6, "highest_NQR_line_MHz": 0.443}, "O8": {"Vzz_1e21_V_per_m2": -1.66, "asymmetry": 0.77, "Vzz_axis": "at 88° to its shortest bond (to Hf)", "isotope": "17O", "quadrupole_coupling_size_MHz": 1.03, "highest_NQR_line_MHz": 0.283}, "O9": {"Vzz_1e21_V_per_m2": 1.07, "asymmetry": 0.32, "Vzz_axis": "towards a neighbouring Hf", "isotope": "17O", "quadrupole_coupling_size_MHz": 0.659, "highest_NQR_line_MHz": 0.194}, "O10": {"Vzz_1e21_V_per_m2": 1.02, "asymmetry": 0.88, "Vzz_axis": "at 59° to its shortest bond (to Hf)", "isotope": "17O", "quadrupole_coupling_size_MHz": 0.633, "highest_NQR_line_MHz": 0.171}, "O11": {"Vzz_1e21_V_per_m2": -2.52, "asymmetry": 0.73, "Vzz_axis": "at 76° to its shortest bond (to Hf)", "isotope": "17O", "quadrupole_coupling_size_MHz": 1.56, "highest_NQR_line_MHz": 0.431}, "O12": {"Vzz_1e21_V_per_m2": -2.58, "asymmetry": 0.71, "Vzz_axis": "at 70° to its shortest bond (to Hf)", "isotope": "17O", "quadrupole_coupling_size_MHz": 1.6, "highest_NQR_line_MHz": 0.443}, "O13": {"Vzz_1e21_V_per_m2": -1.51, "asymmetry": 0.63, "Vzz_axis": "at 73° to its shortest bond (to Hf)", "isotope": "17O", "quadrupole_coupling_size_MHz": 0.934, "highest_NQR_line_MHz": 0.263}, "O14": {"Vzz_1e21_V_per_m2": 1.3, "asymmetry": 0.86, "Vzz_axis": "at 48° to its shortest bond (to Hf)", "isotope": "17O", "quadrupole_coupling_size_MHz": 0.804, "highest_NQR_line_MHz": 0.218}, "O15": {"Vzz_1e21_V_per_m2": -1.96, "asymmetry": 0.87, "Vzz_axis": "at 60° to its shortest bond (to Hf)", "isotope": "17O", "quadrupole_coupling_size_MHz": 1.21, "highest_NQR_line_MHz": 0.327}, "O16": {"Vzz_1e21_V_per_m2": 0.98, "asymmetry": 0.42, "Vzz_axis": "at 66° to its shortest bond (to Hf)", "isotope": "17O", "quadrupole_coupling_size_MHz": 0.604, "highest_NQR_line_MHz": 0.175}, "O17": {"Vzz_1e21_V_per_m2": -0.51, "asymmetry": 0.87, "Vzz_axis": "at 33° to its shortest bond (to Hf)", "isotope": "17O", "quadrupole_coupling_size_MHz": 0.313, "highest_NQR_line_MHz": 0.085}, "O18": {"Vzz_1e21_V_per_m2": -1.21, "asymmetry": 0.27, "Vzz_axis": "at 84° to its shortest bond (to Hf)", "isotope": "17O", "quadrupole_coupling_size_MHz": 0.751, "highest_NQR_line_MHz": 0.222}, "O19": {"Vzz_1e21_V_per_m2": -1.62, "asymmetry": 0.51, "Vzz_axis": "at 77° to its shortest bond (to Hf)", "isotope": "17O", "quadrupole_coupling_size_MHz": 1.0, "highest_NQR_line_MHz": 0.287}, "O20": {"Vzz_1e21_V_per_m2": -3.54, "asymmetry": 0.4, "Vzz_axis": "at 75° to its shortest bond (to Hf)", "isotope": "17O", "quadrupole_coupling_size_MHz": 2.19, "highest_NQR_line_MHz": 0.638}, "O21": {"Vzz_1e21_V_per_m2": -1.09, "asymmetry": 0.6, "Vzz_axis": "at 64° to its shortest bond (to Hf)", "isotope": "17O", "quadrupole_coupling_size_MHz": 0.673, "highest_NQR_line_MHz": 0.19}, "O22": {"Vzz_1e21_V_per_m2": 1.2, "asymmetry": 0.47, "Vzz_axis": "at 21° to its shortest bond (to Hf)", "isotope": "17O", "quadrupole_coupling_size_MHz": 0.742, "highest_NQR_line_MHz": 0.214}, "O23": {"Vzz_1e21_V_per_m2": 1.98, "asymmetry": 0.56, "Vzz_axis": "at 41° to its shortest bond (to Hf)", "isotope": "17O", "quadrupole_coupling_size_MHz": 1.22, "highest_NQR_line_MHz": 0.348}, "O24": {"Vzz_1e21_V_per_m2": -2.44, "asymmetry": 0.56, "Vzz_axis": "at 64° to its shortest bond (to Hf)", "isotope": "17O", "quadrupole_coupling_size_MHz": 1.51, "highest_NQR_line_MHz": 0.429}, "O25": {"Vzz_1e21_V_per_m2": -1.44, "asymmetry": 0.94, "Vzz_axis": "at 39° to its shortest bond (to Hf)", "isotope": "17O", "quadrupole_coupling_size_MHz": 0.894, "highest_NQR_line_MHz": 0.239}, "O26": {"Vzz_1e21_V_per_m2": 1.1, "asymmetry": 0.8, "Vzz_axis": "at 23° to its shortest bond (to Hf)", "isotope": "17O", "quadrupole_coupling_size_MHz": 0.684, "highest_NQR_line_MHz": 0.187}, "O27": {"Vzz_1e21_V_per_m2": -3.05, "asymmetry": 0.4, "Vzz_axis": "at 76° to its shortest bond (to Hf)", "isotope": "17O", "quadrupole_coupling_size_MHz": 1.89, "highest_NQR_line_MHz": 0.549}, "O28": {"Vzz_1e21_V_per_m2": 1.74, "asymmetry": 0.69, "Vzz_axis": "towards a neighbouring Hf", "isotope": "17O", "quadrupole_coupling_size_MHz": 1.08, "highest_NQR_line_MHz": 0.299}, "O29": {"Vzz_1e21_V_per_m2": -2.61, "asymmetry": 0.08, "Vzz_axis": "at 68° to its shortest bond (to Hf)", "isotope": "17O", "quadrupole_coupling_size_MHz": 1.61, "highest_NQR_line_MHz": 0.484}, "O30": {"Vzz_1e21_V_per_m2": -4.41, "asymmetry": 0.77, "Vzz_axis": "at 89° to its shortest bond (to Hf)", "isotope": "17O", "quadrupole_coupling_size_MHz": 2.73, "highest_NQR_line_MHz": 0.751}, "O31": {"Vzz_1e21_V_per_m2": 1.42, "asymmetry": 0.78, "Vzz_axis": "at 27° to its shortest bond (to Hf)", "isotope": "17O", "quadrupole_coupling_size_MHz": 0.879, "highest_NQR_line_MHz": 0.241}}}, "structure": {"cell": {"a": 6.923, "b": 7.924, "c": 10.324, "alpha": 89.84, "beta": 89.29, "gamma": 87.43}, "sites": [["Ba", "1a", -0.0027, 0.0059, 0.0031], ["Hf", "1a", 0.2227, 0.7656, 0.2707], ["Hf", "1a", 0.233, 0.7459, 0.7498], ["Hf", "1a", 0.2353, 0.3298, 0.2984], ["Hf", "1a", 0.2357, 0.3285, 0.8072], ["Hf", "1a", 0.4611, 0.0271, 0.5502], ["Hf", "1a", 0.4773, 0.0281, 0.0622], ["Hf", "1a", 0.4882, 0.5879, 0.0178], ["Hf", "1a", 0.4949, 0.5731, 0.5069], ["Hf", "1a", 0.6999, 0.83, 0.791], ["Hf", "1a", 0.7224, 0.2699, 0.7695], ["Hf", "1a", 0.7262, 0.2737, 0.2606], ["Hf", "1a", 0.7374, 0.8338, 0.3029], ["Hf", "1a", 0.9683, 0.5137, 0.5537], ["Hf", "1a", 0.9695, 0.5161, 0.0502], ["Hf", "1a", 0.9806, 0.0805, 0.5165], ["O", "1a", 0.0099, 0.3067, 0.1718], ["O", "1a", 0.0134, 0.8917, 0.3857], ["O", "1a", 0.0174, 0.2872, 0.6612], ["O", "1a", 0.185, 0.5697, 0.9068], ["O", "1a", 0.186, 0.9556, 0.6386], ["O", "1a", 0.1895, 0.5525, 0.4101], ["O", "1a", 0.2362, 0.9704, 0.1658], ["O", "1a", 0.2618, 0.1459, 0.4376], ["O", "1a", 0.2653, 0.546, 0.1522], ["O", "1a", 0.2676, 0.5337, 0.6483], ["O", "1a", 0.2913, 0.1513, 0.9345], ["O", "1a", 0.4215, 0.8083, 0.9002], ["O", "1a", 0.4421, 0.2077, 0.6844], ["O", "1a", 0.4442, 0.8047, 0.4063], ["O", "1a", 0.4462, 0.2313, 0.1784], ["O", "1a", 0.5053, 0.7849, 0.6535], ["O", "1a", 0.5181, 0.3948, 0.3759], ["O", "1a", 0.5174, 0.4139, 0.8718], ["O", "1a", 0.5326, 0.7811, 0.1573], ["O", "1a", 0.6711, 0.0505, 0.896], ["O", "1a", 0.6885, 0.06, 0.4167], ["O", "1a", 0.6939, 0.4562, 0.6299], ["O", "1a", 0.6959, 0.4599, 0.1226], ["O", "1a", 0.741, 0.0438, 0.1695], ["O", "1a", 0.7679, 0.0336, 0.6592], ["O", "1a", 0.7695, 0.6435, 0.4387], ["O", "1a", 0.7738, 0.6801, 0.9421], ["O", "1a", 0.9336, 0.3089, 0.4139], ["O", "1a", 0.9377, 0.3285, 0.8996], ["O", "1a", 0.9452, 0.7107, 0.7015], ["O", "1a", 0.9495, 0.7207, 0.1812]], "relaxed_in": "r²SCAN", "starting_structure": "a calculated one from the Open Quantum Materials Database"}, "ground_state": {"method": "r²SCAN", "program": "dft", "energy_above_hull_meV_per_atom": 91, "magnetic_order": "none"}, "notes_on_the_results": {"notes": ["By Löwdin's projections, O20's p orbital along the axis of Vzz holds 1.71 electrons, and the two across it 1.65 each on average; O27's p orbital along the axis of Vzz holds 1.71 electrons, and the two across it 1.64 each on average; O30's p orbital along the axis of Vzz holds 1.74 electrons, and the two across it 1.64 each on average. These counts move charge from anions to cations, so they compare only between sites with like neighbours, and to about 0.03 electron. In our tests an imbalance of under 0.2 electron followed the gradient poorly.", "Where the asymmetry is near 1, Vzz's sign and axis say little."]}, "run_times": {"this_property": ["r²SCAN single point with electric field gradients (47 atoms, 72 k-points): 95 s on 16 vCPUs (AMD EPYC).", "r²SCAN single point (47 atoms, 72 k-points): 2.7 min on 16 vCPUs (AMD EPYC).", "Together these used 69 vCPU-minutes."]}}